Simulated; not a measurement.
{"formula": "Bi4V2O11", "space_group": "Cm", "property": "Seebeck coefficient against doping and temperature", "of": {"carriers": "holes"}, "method": {"name": "Boltzmann equation at a constant relaxation time, on HSE06's bands with spin–orbit coupling, as our own script fitted them to its levels and r²SCAN's", "program": "The DFT code and BoltzTraP2 26.3.1", "known_error": "In our only tests with gaps over 1 eV in r²SCAN, on three oxides and TiCoSb, whose gaps reach 2.2 eV, it fell short of all 14 measured coefficients, typically by a third."}, "notes": ["BoltzTraP2 interpolated the bands from 238 k-points that symmetry leaves distinct, and misses further points near the edges by about 2 meV.", "Each mass is that of one parabolic band with as many holes and the same conductivity or Seebeck coefficient.", "The values without an axis are for grains of all orientations side by side. In so low a symmetry the axes are the conductivity's principal ones, which are found anew at each doping and temperature.", "While one sign of carrier conducts, the coefficient depends on how the relaxation time changes with energy, and not on its length. The second set of values has scattering in proportion to the density of states, which in doped crystals missed measurements by more, nearly always falling short, and sometimes had the wrong sign.", "The highest power factor is sought among the dopings of 10¹⁷ to 10²¹ per cm³ that give the coefficient the carriers' own sign, and leave the Fermi level within 0.5 eV of the gap.", "Doping only moves the Fermi level in the static crystal's bands, which is crude at 10²¹ per cm³. Phonon drag and polarons are left out, and whether the crystal can be so doped or so heated isn't calculated.", "The remaining notes are on the crystal's structure and ground state.", "With spin–orbit coupling a gap in r²SCAN is usually too narrow, so it needn't be nearer the real one than the gap without."], "caution": "The crystal's structure or ground state is in some doubt; see the notes after the results.", "structure": {"cell": {"a": 6.054, "b": 14.491, "c": 5.967, "beta": 101.22}, "sites": [["Bi", "4b", 0, 0.1653, 0], ["Bi", "4b", -0.0071, 0.3308, 0.5028], ["V", "2a", 0.4486, 0, 1.0067], ["V", "2a", 0.9811, 0, 0.5337], ["O", "2a", 0.0846, 0, 0.2999], ["O", "2a", 0.2053, 0, 0.7801], ["O", "2a", 0.6775, 0, 0.899], ["O", "4b", 0.2113, 0.2482, 0.8309], ["O", "4b", 0.1438, 0.234, 0.3171], ["O", "4b", 0.3372, 0.3993, 0.5449], ["O", "4b", 0.4376, 0.0995, 0.1566]], "relaxed_in": "r²SCAN", "starting_structure": "a calculated one from the Materials Project"}, "values": {"net_doping_per_cm3": [1e+18, 1e+19, 1e+20, 1e+21], "seebeck_coefficient_microvolt_per_K": {"300 K": [586, 389, 200, 61], "600 K": [675, 477, 281, 103], "900 K": [721, 523, 325, 136]}, "seebeck_coefficient_with_scattering_by_density_of_states_microvolt_per_K": {"300 K": [527, 330, 146, 20], "600 K": [615, 417, 223, 50], "900 K": [666, 468, 271, 85]}, "seebeck_coefficient_by_axis_microvolt_per_K": {"best conducting": {"300 K": [585, 387, 197, 53], "600 K": [666, 468, 272, 90], "900 K": [707, 509, 311, 117]}, "second": {"300 K": [590, 393, 206, 71], "600 K": [687, 489, 294, 117], "900 K": [738, 540, 343, 157]}, "third": {"300 K": [583, 386, 200, 68], "600 K": [680, 482, 287, 111], "900 K": [728, 530, 333, 145]}}, "conductivity_over_relaxation_time_1e18_per_ohm_m_s": {"300 K": [0.014, 0.14, 1.3, 10], "600 K": [0.011, 0.11, 1.1, 8.6], "900 K": [0.0085, 0.085, 0.83, 6.7]}, "conductivity_over_relaxation_time_by_axis_1e18_per_ohm_m_s": {"best conducting": {"300 K": [0.023, 0.23, 2.2, 16], "600 K": [0.018, 0.18, 1.7, 13], "900 K": [0.013, 0.13, 1.2, 9.5]}, "second": {"300 K": [0.012, 0.12, 1.2, 10], "600 K": [0.01, 0.1, 1.0, 8.6], "900 K": [0.0084, 0.084, 0.82, 7.1]}, "third": {"300 K": [0.0069, 0.069, 0.66, 5.3], "600 K": [0.0056, 0.056, 0.55, 4.5], "900 K": [0.0044, 0.044, 0.43, 3.6]}}, "fermi_level_below_the_valence_band_top_eV": {"300 K": [-0.11, -0.05, 0.02, 0.15], "600 K": [-0.29, -0.17, -0.04, 0.12], "900 K": [-0.49, -0.31, -0.13, 0.08]}, "conductivity_mass_in_electron_masses": {"300 K": [2.0, 2.0, 2.1, 2.7], "600 K": [2.5, 2.5, 2.6, 3.3], "900 K": [3.3, 3.3, 3.4, 4.2]}, "seebeck_mass_in_electron_masses": {"300 K": [2.0, 2.1, 2.1, 2.1], "600 K": [2.0, 2.0, 2.0, 1.9], "900 K": [1.9, 1.9, 1.9, 1.8]}, "highest_power_factor_over_relaxation_time_1e10_W_per_m_K2_s": {"300 K": 5.9, "600 K": 12, "900 K": 14}, "doping_at_that_power_factor_per_cm3": {"300 K": 2e+20, "600 K": 4e+20, "900 K": 5e+20}, "seebeck_coefficient_at_that_power_factor_microvolt_per_K": {"300 K": 140, "600 K": 171, "900 K": 185}, "gap_of_these_bands_eV": 3.35}, "ground_state": {"method": "r²SCAN", "program": "dft", "energy_above_hull_meV_per_atom": 39, "magnetic_order": "none"}, "notes_on_the_results": {"notes": ["The bands are r²SCAN's, corrected by a fit to HSE06's own levels at 39 k-points. Near the edges the fit misses a point that is left out of it by about 8 meV, on average.", "The bands have a gap of 3.35 eV, against a gap of 2.58 eV in r²SCAN with spin–orbit coupling.", "Within 0.3 eV of their top, the valence bands have maxima at Γ (one valley).", "The remaining notes are on the crystal's structure and ground state.", "The crystal's relaxation moved far from the starting structure.", "Such an estimate is often off by about 10 meV per atom. The estimate rests on a structure that a learned potential relaxed, and DFT didn't.", "Another structure of this formula, one from the Materials Project in space group P2_1/c, lies 34 meV per atom below the crystal.", "Without spin–orbit coupling, a wide gap in r²SCAN of an oxide of Bi is typically within about 10% of the measured edge of absorption."]}, "run_times": {"this_property": ["r²SCAN+SOC single point with band energies, 7 runs (17 atoms, 36 k-points): from 19 s (bands at 5 k-points) to 65 s (bands at 89 k-points) on 16 vCPUs (AMD EPYC), summing to 4.0 min.", "Gaussian-process model of a hybrid's correction to the bands, 3 runs: 2 to 3 s each on 4 vCPUs (Intel Xeon), summing to 7 s.", "HSE06+SOC single point with band energies, 3 runs (17 atoms, 20 k-points, light settings): from 3.2 min (bands at 12 k-points) to 3.6 min (bands at 9 k-points) on 16 vCPUs (AMD EPYC), summing to 10 min.", "BoltzTraP2, band interpolation and Boltzmann transport (17 atoms, 26 bands, 238 irreducible k-points): 9 s on 4 vCPUs (Intel Xeon).", "BoltzTraP2, band interpolation and search for valleys (17 atoms, 26 bands, 238 irreducible k-points): 3 s on 4 vCPUs (Intel Xeon).", "Together these used 3.8 vCPU-hours."]}}